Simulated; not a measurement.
{"formula": "CoIr", "space_group": "Pmmn", "property": "optical response and colour of a metal", "method": {"name": "r²SCAN", "program": "dft", "known_error": "In our tests on 21 metals, its reflectance near 633 nm missed the measured one by 4 percentage points in the median, but by 19 to 28 in copper, TiN and AuAl₂, and in an earlier test by 38 in VN."}, "notes": ["The spectrum is that of independent particles, without local fields or spin–orbit coupling. The free electrons' damping isn't calculated, but taken as 0.1 eV. The transitions between bands are smeared by 0.1 eV, and their lifetimes, which would smooth peaks and dips, are left out.", "A reflectance is a flat surface's at normal incidence, and the colour is that of its mirror reflection in daylight. They and ε are means over polarisations. The film is free-standing and has that mean ε, and the sunlight is AM1.5G. The sphere is far smaller than the wavelength, and a value for a range is a mean over photon energy.", "These are the figures of the magnetic order that is given, and can change much with that order. The plasma energy and colour can be far off if the moments are false.", "The lowest plasmon is taken as the first energy at which ε₁ rises through zero with an ε₂ under 2, or under 5 if that zero is sharp.", "The remaining notes are on the crystal's structure and ground state.", "r²SCAN puts the magnetic metals Cr, Fe and Co too low in energy beside many of their compounds, so one that has been made can seem unstable, most of all where that element is among its competing phases.", "r²SCAN can give a metal moments that are too large, or that the real one lacks, and can choose the wrong order."], "caution": "The crystal's structure or ground state is in some doubt; see the notes after the results.", "values": {"unscreened_plasma_energy_of_free_electrons_eV": 5.12, "least_unscreened_plasma_energy_over_polarisations_eV": 3.83, "polarisation_of_plasmon_and_onset": "along a", "lowest_plasmon_eV": null, "interband_onset_eV": null, "reflectance_percent": {"450 nm": 66, "550 nm": 68, "633 nm": 67, "650 nm": 68}, "permittivity_at_633_nm": {"ε1": -7.2, "ε2": 41}, "interband_ε2": {"0.5 eV": 59, "0.75 eV": 63, "1 eV": 49, "1.25 eV": 46, "1.5 eV": 48, "2 eV": 40, "3 eV": 20, "5 eV": 8.1}, "plasmonic_quality_−ε1/ε2_at_633_nm": 0.17, "colour_CIELAB": {"L*": 86, "a*": -1, "b*": 1, "C*": 2}, "sunlight_absorbed_by_an_opaque_piece_percent": 32, "daylight_through_a_10_nm_film_percent": 10, "width_of_hyperbolic_range_eV": 0.0, "absorption_of_a_small_sphere_in_water_um2_per_um3": {"400 to 700 nm": 8.5, "700 to 1350 nm": 2.7}, "mean_interband_ε2_from_800_to_2500_nm": 52}, "structure": {"origin_choice": 2, "cell": {"a": 2.668, "b": 4.251, "c": 4.517}, "sites": [["Co", "2a", 0.25, 0.25, 0.0776], ["Ir", "2b", 0.25, 0.75, 0.4166]], "relaxed_in": "r²SCAN", "starting_structure": "a calculated one from the Alexandria database"}, "ground_state": {"method": "r²SCAN", "program": "dft", "energy_above_hull_meV_per_atom": 29, "magnetic_order": "ferromagnetic"}, "notes_on_the_results": {"notes": ["The free electrons' plasma energy is 5.12 eV (5.9 along a, 5.4 along b and 3.8 along c). The plasmon is given for light polarised along a, where the crystal conducts best. That polarisation's ε₁ first rises through zero at 1.30 eV, but with an ε₂ of 50 that is too damped to count as a plasmon. That polarisation has no plasmon up to 24 eV.", "For light polarised along a, the ε₂ of the transitions between bands is already over 1 at 0.3 eV, the lowest energy that is looked at, so no onset is given.", "At 633 nm, depending on the polarisation, it reflects 68% along a, 68% along b and 66% along c, a contrast of 3 points by the unrounded values.", "The absorption of a small sphere of it in water has no strong, clear peak between 0.5 and 5 eV, but rises to 64 μm² per μm³ by 5 eV. The sphere's plasmon needs ε₁ near −3.5 and a small ε₂.", "From 0.61 eV to 1.29 eV, ε₁ is negative for one polarisation and positive for another, and that is the widest of several such stretches. But to count as hyperbolic it has to be larger in size than ε₂ in both, and no such range is 0.05 eV wide. Within that stretch it comes nearest at 1.01 eV, where ε is −8.8 + 60i along a, −12 + 42i along b and 14 + 51i along c.", "The remaining notes are on the crystal's structure and ground state.", "Another structure of this formula, one from the Materials Project in space group P-6m2, lies 18 meV per atom below the crystal."]}, "run_times": {"this_property": ["r²SCAN single point with independent-particle optics (4 atoms, 3,960 k-points, 1,980-point k-mesh for the optics, 75 bands, k·p interpolation between the k-points, spin-polarised): 71 s on 16 vCPUs (AMD EPYC)."]}}